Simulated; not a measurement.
{"formula": "CdSe", "space_group": "P6_3mc", "property": "relaxed structure and ground state", "method": {"name": "optB88-vdW", "program": "VASP 6.6.1", "in_general": "The crystal is relaxed with density functional theory in VASP, a plane-wave PAW code, using optB88-vdW, a nonlocal van der Waals functional, with spin. DFT starts from a learned potential's guess (PET-MAD or PET-OMat) where that lies near the starting structure, and from the starting structure too where the guess goes far. A few collinear magnetic orders are tried wherever a moment survives, and the relaxation keeps the starting symmetry unless such an order lowers it. All this is at 0 K, for perfectly ordered crystals, without zero-point energy, spin–orbit coupling or a Hubbard U. VASP gives the energies, forces and stresses, and our own optimiser moves the atoms and the cell, with the stress corrected for the finite cutoff."}, "values": {"volume_Å3_per_atom": 29.41, "density_g_per_cm3": 5.4, "formation_energy_eV_per_atom": -0.594, "band_gap_eV": 0.41, "least_direct_gap_eV": 0.41, "magnetic_order": "none"}, "structure": {"cell": {"a": 4.363, "c": 7.136}, "sites": [["Cd", "2b", "1/3", "2/3", 0], ["Se", "2b", "1/3", "2/3", 0.375]], "relaxed_in": "optB88-vdW", "starting_structure": "a measured one from the Crystallography Open Database", "before_relaxation": {"space_group": "P6_3mc", "cell": {"a": 4.299, "c": 7.01}, "sites": [["Cd", "2b", "1/3", "2/3", 0], ["Se", "2b", "1/3", "2/3", 0.3768]]}}, "measured": ["Measured at an unlisted temperature: a = 4.299 Å and c = 7.010 Å (Freeman et al., Acta Crystallographica A, 1977; COD 9016056). The relaxed volume is 4.8% larger. In the measured cell, the relaxed fractional coordinates put every atom within 0.01 Å of its measured place."], "notes_on_the_results": {"notes": ["Relaxed CdSe: space group P6_3mc, 4 atoms in the primitive cell, 29.41 Å³ per atom, 5.40 g/cm³", "Neighbours: Cd has 4 Se (3 at 2.67 and 1 at 2.68 Å) [CdSe₄ tetrahedron]. Se has 4 Cd (3 at 2.67 and 1 at 2.68 Å).", "Formation energy: −0.594 eV per atom, from hcp Cd (space group P6_3/mmc) and trigonal Se (space group P3_121).", "Magnetism: no moments survive from a start with parallel spins.", "Band gap (optB88-vdW): 0.41 eV, direct, at Γ."]}, "run_times": {"this_calculation": ["VASP, optB88-vdW single point, 3 runs (4 atoms): from 22 s (245 k-points) to 35 s (288 k-points) on 16 vCPUs (AMD EPYC), summing to 87 s.", "The learned potential PET-OMat, finite-difference Hessian to precondition DFT's relaxation (4 atoms): 12 s on 4 vCPUs (AMD EPYC).", "VASP, optB88-vdW relaxation (4 atoms, 108 k-points, 3 steps): 50 s on 16 vCPUs (AMD EPYC).", "VASP, optB88-vdW single point with band energies (4 atoms, 245 k-points, bands at 98 k-points): 30 s on 16 vCPUs (AMD EPYC).", "Together these used 45 vCPU-minutes."]}}